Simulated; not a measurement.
{"formula": "MnWO4", "space_group": "P2_1/c", "property": "magnetocrystalline anisotropy and orbital moments", "method": {"name": "r²SCAN with spin–orbit coupling, by second variation with a local stand-in for r²SCAN's exchange–correlation kernel in the spins' response", "program": "dft", "known_error": "On insulators with first-row d³ or high-spin d⁵ ions in our tests, it missed the measured anisotropy by up to 0.35 meV per magnetic atom."}, "notes": ["These values belong to the calculated collinear order, which may well not be the real one, and another order would have others.", "The finest k-mesh has 1,200 points, with 156 empty bands and a smearing of 0.1 eV.", "In the calculated order, spins are opposed in all of the Mn–Mn pairs at 3.66 Å and in none at 4.76 Å. The real crystal's pattern can be another.", "The remaining notes are on the crystal's structure and ground state.", "In our tests on oxides of divalent Mn or Ni, the gap in r²SCAN with a U was mostly too narrow, by up to 1.8 eV.", "r²SCAN+U can choose the wrong magnetic order, or give one to a crystal that really has none."], "caution": "Some of these results are doubtful; see the notes after them.", "values": {"anisotropy_constant_MJ_per_m3": null}, "structure": {"cell": {"a": 5.669, "b": 4.76, "c": 5.571, "beta": 111.44}, "sites": [["Mn", "2a", 0, 0, 0], ["W", "2d", 0.5, 0, 0.5], ["O", "4e", 0.1851, 0.1755, 0.3834], ["O", "4e", 0.3751, 0.7234, 0.6866]], "relaxed_in": "r²SCAN+U (U = 1.7 eV on Mn and 3 eV on W)", "starting_structure": "a calculated one from the Alexandria database"}, "ground_state": {"method": "r²SCAN+U", "program": "dft", "energy_above_hull_meV_per_atom": 95, "magnetic_order": "antiferromagnetic", "kind_of_order_is_decided_in_this_method": false}, "notes_on_the_results": {"notes": ["None of the figures below is given as a value, since r²SCAN loses the gap that the crystal has in its ground state.", "Spin–orbit coupling is added to the collinear state by second variation. In r²SCAN the spin moments within atomic spheres are Mn ±4.07 μB. This calculation leaves out the U, so its moments and gap differ from the ground state's.", "The easiest direction comes out as [1 0 0.60]. Spins along [−0.28 0 1] cost 0.49 meV per magnetic atom more, and along b, the hardest, 0.51. The barrier between the first two is K = 1.13 MJ/m³, to within about 0.02 from the k-points and their smearing.", "Orbital moments within atomic spheres, in second variation, with the spins along [1 0 0.60] and then along [−0.28 0 1], and positive where parallel to the atom's spin: Mn −0.010 and −0.003 μB.", "The remaining notes are on the crystal's structure and ground state.", "The crystal lies 95 meV per atom above another structure of this formula, a measured one (COD 9013908) in space group P2/c.", "The magnetic order is undecided, since the lowest states are too close to rank with confidence.", "The gap depends on the order: in r²SCAN+U and on the same k-points, another state, with a net moment of 5.0 μB per formula unit, has no gap."]}, "run_times": {"this_property": ["r²SCAN single point with force-theorem magnetic anisotropy, stopped by an error (24 atoms, 64 k-points, spin-polarised): 62 s on 16 vCPUs (Intel Xeon).", "r²SCAN single point with force-theorem magnetic anisotropy, 3 runs (24 atoms, spin-polarised): from 74 s (64 k-points) to 6.9 min (150 k-points, 1,200-point k-mesh for the non-self-consistent bands) on 16 vCPUs, summing to 10 min.", "pymatgen, Ewald sums of magnetic dipoles: 1 s on 4 vCPUs (AMD EPYC).", "Together these used 3.0 vCPU-hours."]}}